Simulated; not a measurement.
{"what": "the F 1s, In 3d and O 1s XPS lines at a defect", "defect": "a vacancy of O", "passivant": "2 F", "place": "0.1 Å into the amorphous HfO₂ from interface 2, amorphous InGa₃Zn₂O₈ over amorphous HfO₂", "stack": "amorphous HfO₂ on amorphous InGa₃Zn₂O₈", "model": "The clean cell has 260 atoms and is 11.0 × 11.0 Å in the plane. It repeats 14 Å of amorphous InGa₃Zn₂O₈ and 12 Å of amorphous HfO₂, with no vacuum. The periodic stack has 14 Å of amorphous InGa₃Zn₂O₈ and 12 Å of amorphous HfO₂, with two abrupt interfaces and no hydrogen. Both glasses were melted and quenched together, with walls to keep their cations from mixing, on the learned potential NEP89, and then annealed on the learned potential PET-MAD, while a restraint kept the layers from polarising along the normal. This one was chosen from 8 that r²SCAN relaxed, by their energies, gaps, built-in fields and odd coordinations. It was quenched as InGaZnO₄, and Ga then replaced half of the In, evenly in depth and on the sites with fewer neighbours. r²SCAN aged it by keeping whichever of 601 local disturbances lowered it, and relaxed its atoms and its period at a fixed area. The glass rearranged on that replacement, with atoms moving by up to 2.3 Å, so a site may have other neighbours than in the InGaZnO₄ stack. It is one model of many possible local structures.", "method": "XPS binding energies by ΔSCF in VASP 6.6.1, with plane waves to 420 eV and PAW potentials, in the screened hybrid HSE06, the meta-GGA r²SCAN and the GGA PBEsol, each self-consistent. A binding energy is the total energy with one core electron taken from one atom, less the ground state's, with the atoms held. The valence electrons relax about the hole. The hole is spherical and has no spin, and the other core electrons are frozen, so there are no multiplets, spin–orbit splittings, satellites or widths. The structures were relaxed beforehand in our DFT code's HSE06. The runs have the one k-point (¼, ¼, ¼). The electron leaves the cell, and the hole's periodic images are removed by this study's own solution of Komsa and Pasquarello's model, with the layers' calculated optical permittivities. That leaves a lone hole at its nearest interface, with the thick layer on each side going on for ever, and with any layer of under 8.5 Å between them as it is. No layer has free carriers. The defect has the lowest form that a search found near its site, from starts that were built by rule or proposed by learned potentials. It's named as it was built, and its bonds show what it became. Only a few of the added and near atoms have a hole. Most near ones were picked for a bond to an added atom or for the largest change of their potential in our DFT code, so they aren't typical. Each charge has the spin that a search for lower electronic states found in our DFT code, and keeps it with the hole. Of the charges that stayed at the defect, those given are up to three that HSE06 has lowest as the Fermi level crosses the upper half of the gap of amorphous InGa₃Zn₂O₈, with the one at its top, and the neutral one of a bare O vacancy. None under −4 was tried, and those over +4 only for some impurities and added protons. The defect's own images are removed by that model too, with static permittivities, and its cell is lined up with the clean stack at the far atoms. The PAW files are F, Ga_d, Hf_sv_GW, In_d, O and Zn. VASP's warning from BRMIX comes once, as a charged cell's run starts from neutral atoms' densities, and is harmless there. Where mixing didn't settle, a run went on by direct minimisation, and any error from FEXCP is that first try's.", "known_errors": "Against measurements, this study's HSE06 values (r²SCAN's at metals) were off on average by 0.32 eV (28.4%) in 55 shifts of atoms at interfaces or defects (with the right sign in 50 of the 51 of 0.3 eV or more), 0.33 eV (12.1%) in 16 shifts between layers (with the right sign in 16 of the 16 of 0.3 eV or more) and 0.42 eV (42% of a typical shift of 1 eV) in 38 lines counted from another element's or from a metal's Fermi level. Our marks are 25% with nine right signs in ten for each of the first two groups, and 0.5 eV for the third. By those, the first misses. Without GeO₂'s values, whose miss led us to change Ge's PAW file, the first group was 0.29 eV (26.6%) off, and the first misses. 49 more measured values have no calculated one. A measured peak's assignment to a bonding is itself often inferred, and some were measured on another shell, as Ga's and Ge's 3d. Of the shifts in the first two groups, In's 2 were 0.20 eV (41%) off, too small; O's 12 were 0.50 eV (32.1%) off. As a test of the frozen core, HSE06's shifts between gas molecules were set against all-electron ΔSCF in PySCF: F 1s was, on average over 9 shifts, 0.05 eV (3%) off, mostly too large; In 3d was, in one shift, within 0.01 eV (1%); O 1s was, on average over 15 shifts, 0.02 eV (1%) off. In r²SCAN, a cell of twice the area moved six shifts in three clean stacks by up to 0.04 eV (4% of a shift of 1 eV), and a 4 × 4 mesh of k-points by up to 0.01. A shift between two layers includes this model's interface dipole. Its error can only be judged from the band offsets, which have the functional's own error too. Over this study's defects the size checks average 0.02, 0.03 and 0.07 eV at charges 0, ±1 and ±2 (about 9, 3 and 6% of the initial-state changes), though far-reaching forms have none. At ±3 and ±4, where few have one, the correction for the defect's images averages 0.4 eV (25%). No higher charge has one, so those are the least sure. ", "conventions": "A shift is positive where the binding energy is higher, and counts from a layer's mean line in the clean stack: In 3d and O 1s from that of the amorphous InGa₃Zn₂O₈ and O 1s from that of the amorphous HfO₂. A mean line is that of the layer's regular inner atoms, with their mean initial state and the mean screening of up to three of them. A shift's initial-state part is that of the core's Kohn–Sham level in the ground state, and its final-state part is the rest, which comes from how the hole is screened. Where both layers have an element, each atom's shift counts from the layer in which it lies. No shift between the two layers is given, since this model's interface dipole is probably far from a real stack's. Each binding energy is calculated as a difference from the same line in a gas, and put on an absolute scale by the measured F 1s at 694.23 eV in HF (as given in Huang, J. Chem. Theory Comput., 20, 7990, 2024) and O 1s at 539.9 eV in H₂O (as given in Huang, J. Chem. Theory Comput., 20, 7990, 2024). A shift uses no measured value. The valence edge of amorphous InGa₃Zn₂O₈ is its bulk's, at the layer's middle in the clean stack, in each functional's own bands, and a crystal's includes spin–orbit coupling. Its distance from this cell's last filled level is our DFT code's, with r²SCAN's for PBEsol. A measurement from the Fermi level is higher by that level's height over the edge. An IAO charge is an atom's charge in our DFT code's intrinsic atomic orbitals, in HSE06, without the hole. Atoms keep their numbers in the clean stack. A depth counts from the plane that divides two layers, which an interface's own atoms can lie on either side of. Interface 1 is amorphous InGa₃Zn₂O₈ under amorphous HfO₂. Interface 2 is amorphous InGa₃Zn₂O₈ over amorphous HfO₂. Added atoms follow the last. A change is an atom's binding energy with the defect, less its own in the clean stack. Places in Å count from the defect's centre, with z across the layers.", "mean_lines_of_the_clean_stack": [{"line": "In 3d", "layer": "amorphous InGa₃Zn₂O₈", "inner_atoms": 5, "of_which_a_hole_counts_in_the_mean": 3, "shift_eV": "the zero", "In 3d binding energy from the valence edge of amorphous InGa₃Zn₂O₈, less that of gaseous InCl₃ from the vacuum, eV": {"HSE06": -11.18, "r²SCAN": -10.41, "PBEsol": -10.19}, "standard_deviation_of_their_initial_state_shifts_in_PBEsol_eV": 0.11, "slope_of_the_layer's_initial_state_shifts_along_z_in_PBEsol_eV_per_nm": 0.4, "part of the line that is screening by the other layers, in the continuum model, eV": -0.01}, {"line": "O 1s", "layer": "amorphous InGa₃Zn₂O₈", "inner_atoms": 45, "of_which_a_hole_counts_in_the_mean": 3, "shift_eV": "the zero", "O 1s binding energy from the valence edge of amorphous InGa₃Zn₂O₈, eV": {"HSE06": 528.02, "r²SCAN": 528.84, "PBEsol": 529.15}, "standard_deviation_of_their_initial_state_shifts_in_PBEsol_eV": 0.37, "slope_of_the_layer's_initial_state_shifts_along_z_in_PBEsol_eV_per_nm": 0.4, "part of the line that is screening by the other layers, in the continuum model, eV": -0.01}, {"line": "O 1s", "layer": "amorphous HfO₂", "inner_atoms": 43, "of_which_a_hole_counts_in_the_mean": 3, "shift_eV": "the zero", "standard_deviation_of_their_initial_state_shifts_in_PBEsol_eV": 0.21, "slope_of_the_layer's_initial_state_shifts_along_z_in_PBEsol_eV_per_nm": 0.06, "part of the line that is screening by the other layers, in the continuum model, eV": 0.01}], "the_same_atoms_in_the_clean_stack": [{"atom": "In39", "place": "1.1 Å into the amorphous InGa₃Zn₂O₈ from interface 2", "bonds_angstrom": {"O225": 2.08, "O102": 2.114, "O70": 2.132, "O125": 2.216, "O61": 2.288, "O181": 2.321}, "iao_charge": 1.18, "In 3d shift, eV": {"HSE06": -0.34, "r²SCAN": -0.31, "PBEsol": -0.29}, "parts_of_PBEsol's_shift_eV": {"initial_state": -0.25, "final_state": -0.04}}, {"atom": "O100", "place": "2.7 Å into the amorphous HfO₂ from interface 2", "bonds_angstrom": {"Hf151": 2.004, "Hf150": 2.077, "Hf158": 2.182}, "bond_angles_degrees": [99, 121, 140], "iao_charge": -0.77, "O 1s shift, eV": {"HSE06": 0.45, "r²SCAN": 0.43, "PBEsol": 0.36}, "parts_of_PBEsol's_shift_eV": {"initial_state": 0.29, "final_state": 0.07}}], "with_the_defect": [{"charge": "0", "net_spin_moment_mu_B": 0, "place": "0.3 Å into the amorphous HfO₂ from interface 2", "new_bonds_angstrom": {"Zn50–F261": 2.12, "Hf150–O207": 2.62, "Hf150–F262": 2.19, "Hf151–F262": 2.13, "Hf162–F261": 2.12}, "atoms_with_a_hole": [{"atom": "F261", "which": "added", "place": "at interface 2", "bonds_angstrom": {"Zn50": 2.118, "Hf162": 2.122}, "bond_angles_degrees": [124], "iao_charge": -0.57, "F 1s binding energy from the valence edge of amorphous InGa₃Zn₂O₈, eV": {"HSE06": 682.15, "r²SCAN": 683.06, "PBEsol": 683.17}}, {"atom": "F262", "which": "added", "place": "0.9 Å into the amorphous HfO₂ from interface 2", "bonds_angstrom": {"Hf151": 2.126, "Hf150": 2.186}, "bond_angles_degrees": [102], "iao_charge": -0.51, "F 1s binding energy on a scale that puts the mean O 1s line of the amorphous HfO₂ at 531 eV, eV": {"HSE06": 685.44, "r²SCAN": 685.51, "PBEsol": 685.28}}, {"atom": "In39", "which": "2.3 Å from the defect's centre", "place": "1.3 Å into the amorphous InGa₃Zn₂O₈ from interface 2", "bonds_angstrom": {"O225": 2.049, "O70": 2.094, "O102": 2.099, "O181": 2.192, "O61": 2.26}, "iao_charge": 1.24, "In 3d shift, eV": {"HSE06": -0.15, "r²SCAN": -0.13, "PBEsol": -0.12}, "parts_of_PBEsol's_shift_eV": {"initial_state": -0.12, "final_state": 0.0}, "change_eV": {"HSE06": 0.19, "r²SCAN": 0.18, "PBEsol": 0.17}, "parts_of_PBEsol's_change_eV": {"initial_state": 0.13, "final_state": 0.04}}, {"atom": "O100", "which": "3.9 Å from the defect's centre", "place": "3.0 Å into the amorphous HfO₂ from interface 2", "bonds_angstrom": {"Hf151": 2.007, "Hf158": 2.08, "Hf150": 2.174}, "bond_angles_degrees": [100, 106, 141], "iao_charge": -0.77, "O 1s shift, eV": {"HSE06": -0.14, "r²SCAN": -0.15, "PBEsol": -0.18}, "parts_of_PBEsol's_shift_eV": {"initial_state": -0.25, "final_state": 0.07}, "change_eV": {"HSE06": -0.59, "r²SCAN": -0.58, "PBEsol": -0.54}, "parts_of_PBEsol's_change_eV": {"initial_state": -0.54, "final_state": 0.0}}], "near_atoms_angstrom": {"F261": [-0.76, 0.36, 0.35], "F262": [1.46, -0.43, -0.6], "In39": [1.15, 1.24, 1.62], "Hf162": [-1.89, 0.97, -1.34], "Zn50": [-1.62, -0.4, 2.13], "O106": [-0.36, -1.55, -2.21], "O225": [1.73, 2.23, -0.08], "O70": [0.46, -0.37, 2.77], "O230": [-1.18, -2.16, 1.52], "Hf155": [-1.47, -2.46, -0.58], "O204": [-0.96, 2.73, -0.77], "O192": [0.56, -2.94, -0.22], "O256": [-2.76, -0.91, -0.91], "O61": [3.13, 0.35, 0.97], "Hf151": [1.68, -2.07, -1.94], "Hf150": [3.3, 0.69, -0.96], "O96": [-2.64, 1.36, 2.45], "O100": [2.74, -0.53, -2.67], "O99": [-3.53, 1.74, -0.26], "O258": [2.49, 2.01, -2.5], "O207": [4.03, -1.8, -0.59]}, "PBEsol's initial-state changes of the near atoms' lines, with no hole, eV": {"In39 3d": 0.13, "Hf162 4f": 0.25, "Zn50 2p": 0.07, "O106 1s": -0.08, "O225 1s": 0.02, "O70 1s": 0.24, "O230 1s": -0.03, "Hf155 4f": -0.08, "O204 1s": -0.04, "O192 1s": -0.26, "O256 1s": 0.13, "O61 1s": -0.54, "Hf151 4f": -0.2, "Hf150 4f": 0.09, "O96 1s": 0.08, "O100 1s": -0.54, "O99 1s": 0.06, "O258 1s": -0.06, "O207 1s": 0.1}}], "agreement_of_the_functionals_on_the_changes": {"margin": 0.1, "all methods": {"on_each_atom's_sign": {"agree": 2, "disagree": 0}, "on_each_pair's_order": {"agree": 1, "disagree": 0}}, "r²SCAN against HSE06": {"on_each_atom's_sign": {"agree": 2, "disagree": 0}, "on_each_pair's_order": {"agree": 1, "disagree": 0}, "mean_difference": 0.0, "mean_absolute_difference_as_percent_of_the_mean_size": 2.6, "mean_absolute_difference_in_changes_between_atoms_as_percent_of_their_mean_size": 2.6}, "PBEsol against HSE06": {"on_each_atom's_sign": {"agree": 2, "disagree": 0}, "on_each_pair's_order": {"agree": 1, "disagree": 0}, "mean_difference": 0.015, "mean_absolute_difference_as_percent_of_the_mean_size": 9.0, "mean_absolute_difference_in_changes_between_atoms_as_percent_of_their_mean_size": 9.0}}, "median minutes for one hole on 32 CPUs, with each functional starting from the last one's orbitals": {"PBEsol": 9.0, "r²SCAN": 7.7, "HSE06": 97.5}, "run_times": ["single points of the ground state in VASP, in PBEsol, then r²SCAN, then HSE06, 2 runs (260 to 261 atoms): 7,511 to 9,254 s each on 32 vCPUs (AMD EPYC, Intel Xeon).", "single points with a core hole in VASP, in PBEsol, then r²SCAN, then HSE06, 15 runs (260 to 261 atoms): 5,247 to 10,704 s each on 32 vCPUs (AMD EPYC, Intel Xeon)."]}